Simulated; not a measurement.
{"formula": "AgCuF3", "space_group": "P2_1/c", "property": "Bader charges", "method": {"name": "r²SCAN+U (U = 3 eV on Cu), with Bader's analysis of the density", "program": "our DFT code", "known_error": "In our tests on over 100 crystals, our DFT code's and VASP's mean charges of an element differed by 0.01 e in the median, and by about 0.3 e at most, in perchlorates, where our DFT code's match a calculation with all the electrons."}, "notes": ["A Bader charge is not an oxidation state: in a salt it's usually smaller, and in an alloy it also counts how the atoms share the space.", "Our own script averages the atoms' charges, and gives any maximum of the density on a bond between two like atoms of a non-metal or metalloid to those atoms.", "The remaining notes are on the crystal's structure and ground state.", "In our tests on five chlorides and bromides, the gap in r²SCAN with a U was up to 1.5 eV too narrow. We have tested no fluoride, whose gap may be several eV too narrow.", "r²SCAN+U can choose the wrong magnetic order, or give one to a crystal that really has none.", "Where Cu is beyond divalent, the gap and the moments can be false: r²SCAN with a U gave both to LaCuO₃, whose films are paramagnetic metals (Wang et al., arXiv:2504.07369, 2025)."], "structure": {"cell": {"a": 7.026, "b": 5.52, "c": 7.11, "beta": 113.78}, "sites": [["Ag", "4e", 0.0929, 0.2168, 0.1031], ["Cu", "4e", 0.4127, 0.7454, 0.8859], ["F", "4e", 0.1397, 0.6438, 0.2381], ["F", "4e", 0.3175, 0.1178, 0.4601], ["F", "4e", 0.4155, 0.5933, 0.6355]], "relaxed_in": "r²SCAN+U (U = 3 eV on Cu)", "starting_structure": "a calculated one from the Alexandria database"}, "values": {"mean_charges_e": {"Ag": 0.79, "Cu": 1.43, "F": -0.74}, "mean_basin_volumes_Å3": {"Ag": 17.8, "Cu": 9.0, "F": 12.1}}, "ground_state": {"method": "r²SCAN+U", "program": "our DFT code", "energy_above_hull_meV_per_atom": 0, "magnetic_order": "antiferromagnetic"}, "run_times": {"this_property": ["Our DFT code, r²SCAN+U single point with Bader charges (20 atoms, 160 k-points, spin-polarised): 1.9 min on 16 vCPUs (Intel Xeon)."]}}